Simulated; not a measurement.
{"formula": "Sc4IrAl3", "space_group": "Pmmm", "property": "orbital make-up of the electronic states", "method": {"name": "r²SCAN, with Löwdin's projections of the states", "program": "our DFT code", "known_error": "In our tests on 61 crystals, our DFT code and VASP agreed within 0.05 eV on a centre and 1 point on a share nine times in ten, but another choice of orbitals often changes a share by 10 to 60% of itself, and typically moves a centre by 0.1 eV, or by 0.3 for an early metal's d and 0.7 for a metal's p."}, "notes": ["Our DFT code projects the states on free atoms' orbitals, made orthogonal by Löwdin's method, and our own script averages over energy, so counts and shares are approximate.", "A shell's centre is the mean energy of the middle 80% of its filled states, over all its element's atoms, and its marks are the means around their 10% and 90% points. Its count includes its share of the bonds, so a formally empty shell has one too.", "Energies are from the Fermi level, and states are counted down to −12 eV, or −17 for Sc 3d and Al 3p. A shell may have gaps between its marks, so its centre is a mean and needn't be a level. Weight in a distant band can pull a mark far out, and the centre too.", "Densities of states are of both spins, and are converged to about 5%, except beside narrow peaks and in dips. Those at the Fermi level are averaged over about 0.1 eV, so beside a steep edge they take in its tail.", "The rest of the states lies in shells that aren't named, such as most elements' outer s, or in no orbital, as between the atoms. Most metals' empty p shells aren't projected on, so their neighbours' counts and shares take in part of that weight.", "The d shell of Sc is wide enough to take in part of the neighbours' states, so its weight in the filled states and at the Fermi level can be too high.", "These states are calculated without spin–orbit coupling, which would split Ir 5d."], "values": {"filled_shells": {"Sc 3d": {"electrons_per_atom": 1.9, "centre_eV": -2.23, "lower_mark_eV": -4.9, "upper_mark_eV": -0.5}, "Ir 5d": {"electrons_per_atom": 8.0, "centre_eV": -3.11, "lower_mark_eV": -4.1, "upper_mark_eV": -1.9}, "Al 3p": {"electrons_per_atom": 2.4, "centre_eV": -2.76, "lower_mark_eV": -5.8, "upper_mark_eV": -1.0}}, "states_at_the_fermi_level_per_eV_per_atom": 0.28, "mean_states_per_eV_per_atom_in_ranges_from_the_fermi_level": {"−1.5 to 0 eV": 0.45, "−0.3 to 0 eV": 0.26, "0 to 0.3 eV": 0.37, "0 to 1.5 eV": 0.99}, "shares_at_the_fermi_level_percent": {"Sc 3d": 58, "Al 3p": 15, "Ir 5d": 14, "the rest": 12}, "states_at_the_fermi_level_per_eV_per_atom_of_its_element": {"Sc 3d": 0.33, "Ir 5d": 0.33, "Al 3p": 0.12}}, "structure": {"cell": {"a": 3.5, "b": 4.622, "c": 9.118}, "sites": [["Sc", "1a", 0, 0, 0], ["Sc", "1c", 0, 0, 0.5], ["Sc", "2r", 0, 0.5, 0.2351], ["Ir", "1f", 0.5, 0.5, 0], ["Al", "1h", 0.5, 0.5, 0.5], ["Al", "2s", 0.5, 0, 0.2491]], "relaxed_in": "r²SCAN", "starting_structure": "a calculated one from the Alexandria database"}, "ground_state": {"method": "r²SCAN", "program": "our DFT code", "energy_above_hull_meV_per_atom": 41, "magnetic_order": "none"}, "notes_on_the_results": {"notes": ["Within 1.5 eV of the Fermi level the density of states, per eV and atom and averaged over about 0.1 eV, is highest (1.67) at the upper end of that range. Within 1.5 eV of the Fermi level it is lowest (0.26) at −0.15 eV."]}, "run_times": {"this_property": ["Our DFT code, r²SCAN single point with density of states (8 atoms, 320 k-points, 2,128-point k-mesh for the density of states): 30 s on 16 vCPUs (Intel Xeon)."]}}